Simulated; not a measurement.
{"subject": "Diffusion of the O interstitial, at charge 0, along the (-111) twin boundary of HfO2 (monoclinic)", "series": ["Interstitials diffusing along the (-111) twin boundary of HfO2 (monoclinic), in which the moving element or its charge changes", "Diffusion of the O interstitial, at charge 0, along grain boundaries of HfO2 (monoclinic), in which the boundary changes"], "method": "Plane-wave PAW r²SCAN, at a cutoff of 540 eV, with no spin–orbit coupling, zero-point energy, tunnelling or entropy. The periodic cell has 360 sites and one defect, 11.9 Å from its images. Its size is fixed, as are the atoms at its second boundary, 17.0 Å away on one side and 14.4 Å on the other side. The perfect crystal's cell has 240 sites, and meshes that are about as dense. A learned potential proposed the defect's forms and the hops between them, some of several atoms at once, within about 4.5 Å of the boundary. An optimiser of ours then relaxed on r²SCAN's forces the forms that might be lowest, and the forms and saddles of the lowest routes, aiming at 0.03 eV/Å, on 2 k-points and with a Gaussian smearing of 0.01 eV. Those runs had no spin. For some lesser hop it found only a path that stays under the route's top, and no saddle. Hops in which atoms pass from site to site in a ring round the cell were left out. Each relaxed hop was traced from end to end, in steps that move no atom by more than about 0.7 Å, so a short one may have no points but its ends and its top. No frequencies were calculated. Each energy is a single point on 2 k-points, with a search for lower electronic states, extrapolated from a smearing of 0.01 eV. In the hybrids that search is the program's lighter one. The other methods are such single points on r²SCAN's deciding structures, on 2 k-points, scaled to their own volume of HfO2: HSE06 (510 eV, lengths × 1), DD-PBE0 (510 eV, lengths × 1.001) and PBEsol (510 eV, lengths × 0.9974). Lengths, charges and moments are r²SCAN's. DD-PBE0 is a dielectric-dependent hybrid, whose share of exact exchange, 0.22, is one over r²SCAN's electronic permittivity of the host. Levels are means over the k-points, counted from the perfect crystal's valence edge. One with little share near the defect is the host's. A route is a chain of hops that carries the defect on without end, at least partly along the named direction, and its migration barrier is its highest point over that defect's lowest form. Of the host's atoms only O was sent from site to site, so forms and routes with antisites weren't sought, though any that turned up count. They could raise or lower the barrier. The clean boundary has the crystal's composition, and a strongly bound defect may mean that a real one doesn't. Each migration barrier counts from the lowest state in its own cell, so where the boundary binds the mover it can have a higher one than the crystal and still carry more.", "known_errors": "In random cases with a gap, a second search, twice as hard and on another potential, changed the easiest direction's value by 0.14 eV on average (10% of the mean value), and by over 0.1 eV in 2 of 12, and the other direction's by 0.05 eV on average (3% of the mean value), and by over 0.1 eV in 1 of 10. In tests, mostly of metals' grain boundaries, a new search in a cell of about twice the area changed the easiest direction's value by 0.15 eV on average (8% of the mean value), and by over 0.1 eV in 7 of 12, and the other direction's by 0.13 eV on average (6% of the mean value), and by over 0.1 eV in 3 of 11. One ordered boundary or interface at 0 K isn't a real one, which is more disordered and has many routes.", "lab_check": "This sort missed its lab check, of migration barriers in oxides. The mean error of r²SCAN was 2.69 eV for 6 measured activation energies, none in HfO₂ (75% of their size, with all of ours too low). Differences between movers in one oxide were off by 2.33 eV, or 166% of their measured size. A measured one can include the cost of forming the defect, which a migration barrier doesn't.", "clean_boundary": {"method": "r²SCAN", "crystal": "monoclinic", "disorientation_deg": 105.09, "energy_J_m2": 0.937, "excess_volume_A": -0.03, "work_of_separation_J_m2": 1.58, "roomiest_hole_radius_A": 2.1, "roomiest_hole_radius_in_the_bulk_A": 2.03, "repeat_in_coincidence_cells": 1, "found_by": "A search of 1,698 trials on interatomic potentials, ranked by the learned PET-MAD, varied the grains' slide, the boundary's number of atoms and its repeat, at the crystal's composition. r²SCAN relaxed the lowest candidates, and this is the lowest of those that ended soundly, or the simplest that ties with it.", "electron's_potential_in_the_upper_grain_over_the_lower_eV": 0.12}, "gap_of_the_perfect_crystal_eV": {"r²SCAN": 4.59, "HSE06": 5.68, "DD-PBE0": 6.15, "PBEsol": 4.0}, "in_the_perfect_crystal": [{"defect": "the O interstitial", "searched": {"PET-MAD": {"starts": 114, "forms": 6, "paths": 346}, "r²SCAN": {"forms": 5, "paths": 2, "further_tops_looked_at": 11}}, "forms": [{"form": "A", "O_atom_farthest_off_a_site": {"neighbours_A": {"O": [1.48]}, "next_atom_beyond_those_A": 2.18, "Voronoi_volume_A3": 10.8, "from_the_nearest_O_site_A": 0.8, "Bader_charge_e": -0.72}, "host_atoms_well_off_their_sites": 1, "levels": {"r²SCAN": {"highest_filled": {"eV": 0.13, "share_near_the_defect": 0.55}, "lowest_empty": {"eV": 4.66, "share_near_the_defect": 0.69}}, "HSE06": {"highest_filled": {"eV": 0.09, "share_near_the_defect": 0.39}, "lowest_empty": {"eV": 5.87, "share_near_the_defect": 0.05}}}, "over_the_lowest_form_eV": {"r²SCAN": 0.0}}, {"form": "B", "O_atom_farthest_off_a_site": {"neighbours_A": {"O": [1.44]}, "next_atom_beyond_those_A": 2.08, "Voronoi_volume_A3": 10.1, "from_the_nearest_O_site_A": 1.05, "Bader_charge_e": -0.65}, "host_atoms_well_off_their_sites": 1, "levels": {"r²SCAN": {"highest_filled": {"eV": -0.04, "share_near_the_defect": 0.06}, "lowest_empty": {"eV": 4.68, "share_near_the_defect": 0.04}}}, "over_the_lowest_form_eV": {"r²SCAN": 0.78}}, {"form": "C", "O_atom_farthest_off_a_site": {"neighbours_A": {"O": [1.42]}, "next_atom_beyond_those_A": 2.13, "Voronoi_volume_A3": 10.0, "from_the_nearest_O_site_A": 0.82, "Bader_charge_e": -0.71}, "host_atoms_well_off_their_sites": 1, "levels": {"r²SCAN": {"highest_filled": {"eV": -0.07, "share_near_the_defect": 0.1}, "lowest_empty": {"eV": 4.66, "share_near_the_defect": 0.07}}}, "over_the_lowest_form_eV": {"r²SCAN": 0.94}}, {"form": "D", "O_atom_farthest_off_a_site": {"neighbours_A": {"O": [1.47]}, "next_atom_beyond_those_A": 2.08, "Voronoi_volume_A3": 10.0, "from_the_nearest_O_site_A": 0.83, "Bader_charge_e": -0.76}, "host_atoms_well_off_their_sites": 1, "levels": {"r²SCAN": {"highest_filled": {"eV": -0.0, "share_near_the_defect": 0.23}, "lowest_empty": {"eV": 4.51, "share_near_the_defect": 0.79}}}, "over_the_lowest_form_eV": {"r²SCAN": 0.96}}], "main_hops": [{"hop": 1, "between_forms": ["A", "A"], "atoms_that_move_A": [["O", 1.93]], "O_at_the_top": {"neighbours_A": {"O": [1.78, 1.9], "Hf": [2.04]}, "next_atom_beyond_those_A": 2.38, "Voronoi_volume_A3": 10.7, "Bader_charge_e": -0.7}, "levels": {"r²SCAN": {"highest_filled": {"eV": 0.09, "share_near_the_defect": 0.51}, "lowest_empty": {"eV": 2.7, "share_near_the_defect": 0.94}}, "HSE06": {"highest_filled": {"eV": 0.2, "share_near_the_defect": 0.63}, "lowest_empty": {"eV": 3.94, "share_near_the_defect": 0.94}}}, "top_over_its_two_ends_eV": {"r²SCAN": [0.9, 0.9]}, "top_over_the_lowest_form_eV": {"r²SCAN": 0.9}}], "lowest_route_in_any_direction": {"hops_in_a_repeat": 2, "repeat_A": 5.29, "highest_hop": 1, "migration_barrier_eV": {"r²SCAN": 0.9, "HSE06": 1.25, "DD-PBE0": 1.2, "PBEsol": 0.76}}}], "at_the_boundary": [{"defect": "the O interstitial", "searched": {"PET-MAD": {"starts": 296, "forms": 92, "paths": 306}, "r²SCAN": {"forms": 17, "paths": 9, "further_tops_looked_at": 21}}, "forms": [{"form": "A", "O_atom_farthest_off_a_site": {"height_A": 0.68, "neighbours_A": {"O": [1.48]}, "next_atom_beyond_those_A": 2.16, "Voronoi_volume_A3": 10.6, "from_the_nearest_O_site_A": 1.39, "Bader_charge_e": -0.71}, "host_atoms_well_off_their_sites": 1, "levels": {"r²SCAN": {"highest_filled": {"eV": 0.06, "share_near_the_defect": 0.0}, "lowest_empty": {"eV": 4.05, "share_near_the_defect": 0.85}}, "HSE06": {"highest_filled": {"eV": 0.04, "share_near_the_defect": 0.0}, "lowest_empty": {"eV": 5.42, "share_near_the_defect": 0.79}}}, "over_the_lowest_form_eV": {"r²SCAN": 0.0}}, {"form": "B", "O_atom_farthest_off_a_site": {"height_A": 0.69, "neighbours_A": {"O": [1.48]}, "next_atom_beyond_those_A": 2.15, "Voronoi_volume_A3": 10.7, "from_the_nearest_O_site_A": 1.38, "Bader_charge_e": -0.71}, "host_atoms_well_off_their_sites": 1, "levels": {"r²SCAN": {"highest_filled": {"eV": 0.07, "share_near_the_defect": 0.01}, "lowest_empty": {"eV": 4.07, "share_near_the_defect": 0.85}}, "HSE06": {"highest_filled": {"eV": 0.05, "share_near_the_defect": 0.01}, "lowest_empty": {"eV": 5.45, "share_near_the_defect": 0.8}}}, "over_the_lowest_form_eV": {"r²SCAN": 0.0}}, {"form": "C", "O_atom_farthest_off_a_site": {"height_A": 0.71, "neighbours_A": {"O": [1.48]}, "next_atom_beyond_those_A": 2.14, "Voronoi_volume_A3": 10.6, "from_the_nearest_O_site_A": 1.38, "Bader_charge_e": -0.71}, "host_atoms_well_off_their_sites": 1, "levels": {"r²SCAN": {"highest_filled": {"eV": 0.08, "share_near_the_defect": 0.52}, "lowest_empty": {"eV": 4.1, "share_near_the_defect": 0.84}}}, "over_the_lowest_form_eV": {"r²SCAN": 0.03}}, {"form": "D", "O_atom_farthest_off_a_site": {"height_A": 2.53, "neighbours_A": {"O": [1.47]}, "next_atom_beyond_those_A": 2.14, "Voronoi_volume_A3": 10.5, "from_the_nearest_O_site_A": 1.56, "Bader_charge_e": -0.71}, "host_atoms_well_off_their_sites": 5, "levels": {"r²SCAN": {"highest_filled": {"eV": 0.0, "share_near_the_defect": 0.0}, "lowest_empty": {"eV": 4.04, "share_near_the_defect": 0.85}}}, "over_the_lowest_form_eV": {"r²SCAN": 0.4}}, {"form": "E", "O_atom_farthest_off_a_site": {"height_A": 2.53, "neighbours_A": {"O": [1.47]}, "next_atom_beyond_those_A": 2.14, "Voronoi_volume_A3": 10.6, "from_the_nearest_O_site_A": 1.56, "Bader_charge_e": -0.71}, "host_atoms_well_off_their_sites": 5, "levels": {"r²SCAN": {"highest_filled": {"eV": 0.02, "share_near_the_defect": 0.09}, "lowest_empty": {"eV": 4.04, "share_near_the_defect": 0.85}}}, "over_the_lowest_form_eV": {"r²SCAN": 0.44}}, {"form": "F", "O_atom_farthest_off_a_site": {"height_A": 0.41, "neighbours_A": {"O": [1.45]}, "next_atom_beyond_those_A": 2.15, "Voronoi_volume_A3": 10.6, "from_the_nearest_O_site_A": 1.05, "Bader_charge_e": -0.76}, "host_atoms_well_off_their_sites": 1, "levels": {"r²SCAN": {"highest_filled": {"eV": 0.03, "share_near_the_defect": 0.01}, "lowest_empty": {"eV": 4.11, "share_near_the_defect": 0.79}}}, "over_the_lowest_form_eV": {"r²SCAN": 0.53}}, {"form": "G", "O_atom_farthest_off_a_site": {"height_A": 0.42, "neighbours_A": {"O": [1.48]}, "next_atom_beyond_those_A": 2.14, "Voronoi_volume_A3": 10.5, "from_the_nearest_O_site_A": 1.44, "Bader_charge_e": -0.71}, "host_atoms_well_off_their_sites": 1, "levels": {"r²SCAN": {"highest_filled": {"eV": 0.02, "share_near_the_defect": 0.0}, "lowest_empty": {"eV": 3.7, "share_near_the_defect": 0.75}}}, "over_the_lowest_form_eV": {"r²SCAN": 0.54}}, {"form": "H", "O_atom_farthest_off_a_site": {"height_A": 0.72, "neighbours_A": {"O": [1.46]}, "next_atom_beyond_those_A": 2.17, "Voronoi_volume_A3": 9.7, "from_the_nearest_O_site_A": 1.09, "Bader_charge_e": -0.71}, "host_atoms_well_off_their_sites": 1, "levels": {"r²SCAN": {"highest_filled": {"eV": 0.0, "share_near_the_defect": 0.0}, "lowest_empty": {"eV": 4.3, "share_near_the_defect": 0.59}}}, "over_the_lowest_form_eV": {"r²SCAN": 0.58}}, {"form": "I", "O_atom_farthest_off_a_site": {"height_A": 0.41, "neighbours_A": {"Hf": [2.04, 2.07, 2.23], "O": [2.44, 2.51, 2.52]}, "next_atom_beyond_those_A": 2.66, "Voronoi_volume_A3": 12.2, "from_the_nearest_O_site_A": 1.53, "Bader_charge_e": -1.33}, "host_atoms_well_off_their_sites": 2, "levels": {"r²SCAN": {"highest_filled": {"eV": 0.09, "share_near_the_defect": 0.46}, "lowest_empty": {"eV": 4.09, "share_near_the_defect": 0.01}}}, "over_the_lowest_form_eV": {"r²SCAN": 0.63}}, {"form": "J", "O_atom_farthest_off_a_site": {"height_A": 0.88, "neighbours_A": {"O": [1.48]}, "next_atom_beyond_those_A": 2.11, "Voronoi_volume_A3": 10.3, "from_the_nearest_O_site_A": 1.3, "Bader_charge_e": -0.67}, "host_atoms_well_off_their_sites": 2, "levels": {"r²SCAN": {"highest_filled": {"eV": 0.03, "share_near_the_defect": 0.0}, "lowest_empty": {"eV": 4.04, "share_near_the_defect": 0.73}}}, "over_the_lowest_form_eV": {"r²SCAN": 1.2}}], "main_hops": [{"hop": 1, "between_forms": ["J", "B"], "atoms_that_move_A": [["O", 2.24], ["O", 1.4], ["O", 1.3]], "O_at_the_top": {"height_A": 1.34, "neighbours_A": {"O": [1.67, 2.01], "Hf": [2.07, 2.11]}, "next_atom_beyond_those_A": 2.5, "Voronoi_volume_A3": 10.4, "Bader_charge_e": -0.72}, "levels": {"r²SCAN": {"highest_filled": {"eV": 0.05, "share_near_the_defect": 0.0}, "lowest_empty": {"eV": 2.46, "share_near_the_defect": 0.97}}, "HSE06": {"highest_filled": {"eV": 0.03, "share_near_the_defect": 0.0}, "lowest_empty": {"eV": 3.69, "share_near_the_defect": 0.97}}}, "top_over_its_two_ends_eV": {"r²SCAN": [0.92, 2.12]}, "top_over_the_lowest_form_eV": {"r²SCAN": 2.12}}], "lowest_route_along_[101]": {"hops_in_a_repeat": 2, "repeat_A": {"[101]": 3.22, "normal to [101]": 6.53}, "highest_hop": 1, "migration_barrier_eV": {"r²SCAN": 2.12, "HSE06": 2.39, "DD-PBE0": 2.35, "PBEsol": 1.97}}, "lowest_route_along_the_normal_to_[101]": {"hops_in_a_repeat": 2, "repeat_A": {"[101]": 3.22, "normal to [101]": 6.53}, "highest_hop": 1, "migration_barrier_eV": {"r²SCAN": 2.12, "HSE06": 2.39, "DD-PBE0": 2.35, "PBEsol": 1.97}}}], "result": {"in the perfect crystal": {"migration_barrier_eV": {"r²SCAN": 0.9, "HSE06": 1.25, "DD-PBE0": 1.2, "PBEsol": 0.76}}, "along [101]": {"migration_barrier_eV": {"r²SCAN": 2.12, "HSE06": 2.39, "DD-PBE0": 2.35, "PBEsol": 1.97}}, "along the normal to [101]": {"migration_barrier_eV": {"r²SCAN": 2.12, "HSE06": 2.39, "DD-PBE0": 2.35, "PBEsol": 1.97}}, "segregation_energy_eV_negative_if_bound": {"r²SCAN": -1.4, "HSE06": -1.42, "DD-PBE0": -1.41, "PBEsol": -1.3}, "easiest_top_over_the_lowest_state_in_the_perfect_crystal_eV": {"r²SCAN": 0.72, "HSE06": 0.98, "DD-PBE0": 0.94, "PBEsol": 0.67}, "easiest_direction_less_the_perfect_crystal_eV": {"r²SCAN": 1.23, "HSE06": 1.15, "DD-PBE0": 1.15, "PBEsol": 1.22}, "agreement": "The methods agree on the sign. In r²SCAN, HSE06, DD-PBE0 and PBEsol the migration barrier is higher along the boundary. They span 0.08 eV, or 7% of the largest.", "with_the_segregation_energy_counted": {"about": "That difference plus the segregation energy is the change in the activation energy of the flux that this defect carries, while it's dilute and in equilibrium with the perfect crystal. A strongly bound one soon fills its sites, and then gains less. Another defect may carry more.", "easiest_direction_less_the_perfect_crystal_eV": {"r²SCAN": -0.17, "HSE06": -0.27, "DD-PBE0": -0.27, "PBEsol": -0.09}, "agreement": "The methods agree on the sign. In r²SCAN, HSE06, DD-PBE0 and PBEsol that flux has a lower activation energy along the boundary. They span 0.18 eV, or 67% of the largest."}, "log10_rates": {"about": "The common logarithm of (kT/h) exp(−E/kT), per second, with that migration barrier as E. The prefactor is assumed, and entropies and correlation are left out, so it may be off by a few powers of ten. It's for a defect that is already there.", "at_400_C": {"easiest direction": {"r²SCAN": -2.7, "HSE06": -4.7, "DD-PBE0": -4.4, "PBEsol": -1.6, "spread": 3.1}, "perfect crystal": {"r²SCAN": 6.4, "HSE06": 3.8, "DD-PBE0": 4.2, "PBEsol": 7.5, "spread": 3.7}}, "at_1000_C": {"easiest direction": {"r²SCAN": 5.0, "HSE06": 4.0, "DD-PBE0": 4.1, "PBEsol": 5.6, "spread": 1.6}, "perfect crystal": {"r²SCAN": 9.9, "HSE06": 8.5, "DD-PBE0": 8.7, "PBEsol": 10.4, "spread": 1.9}}}}, "structures": {"of": "the O interstitial, at the boundary, relaxed in r²SCAN", "cell_A": [[10.2331, -6.5272, 0.0], [9.9524, 6.5272, 0.0], [3.0351, 1.2752, 31.4417]], "boundary_at_z_A": 15.72, "symbols": "Hf Hf Hf Hf Hf Hf Hf Hf Hf Hf Hf Hf Hf Hf Hf O O O O O O O O O O O O O O O O O O O O O O O O O O O O O O O O O Hf Hf Hf Hf Hf Hf Hf Hf Hf Hf Hf Hf Hf Hf Hf Hf Hf Hf Hf Hf Hf Hf Hf Hf Hf Hf Hf Hf Hf Hf Hf Hf Hf Hf Hf Hf Hf Hf Hf Hf Hf Hf Hf Hf Hf Hf Hf Hf Hf Hf Hf Hf Hf Hf Hf Hf Hf Hf Hf Hf Hf Hf Hf Hf Hf Hf Hf Hf Hf Hf Hf Hf Hf Hf Hf Hf Hf Hf Hf Hf Hf Hf Hf Hf Hf Hf Hf Hf Hf Hf Hf Hf Hf Hf Hf Hf Hf Hf Hf Hf Hf Hf Hf Hf Hf O O O O O O O O O O O O O O O O O O O O O O O O O O O O O O O O O O O O O O O O O O O O O O O O O O O O O O O O O O O O O O O O O O O O O O O O O O O O O O O O O O O O O O O O O O O O O O O O O O O O O O O O O O O O O O O O O O O O O O O O O O O O O O O O O O O O O O O O O O O O O O O O O O O O O O O O O O O O O O O O O O O O O O O O O O O O O O O O O O O O O O O O O O O O O O O O O O O O O O O O O O O O O O O O", "lowest_form_A": [[6.44, 1.58, 0.52], [6.33, 5.41, 28.83], [8.05, 1.82, 29.11], [4.75, 2.41, 29.32], [9.6, 5.37, 29.49], [13.17, 1.58, 0.52], [13.06, 5.41, 28.83], [14.78, 1.82, 29.11], [11.48, 2.41, 29.32], [16.33, 5.37, 29.49], [19.9, 1.58, 0.52], [19.79, 5.41, 28.83], [21.51, 1.82, 29.11], [18.21, 2.41, 29.32], [23.06, 5.37, 29.49], [1.64, 0.7, 0.04], [6.51, 3.79, 0.26], [9.49, 5.94, 0.46], [11.15, 6.3, 28.29], [6.61, 3.23, 28.53], [6.54, 7.48, 28.91], [9.45, 7.44, 29.64], [9.53, 3.21, 29.77], [4.9, 4.57, 30.09], [7.65, 5.57, 30.31], [7.56, 2.6, 31.12], [8.37, 0.7, 0.04], [13.23, 3.79, 0.26], [16.22, 5.94, 0.46], [17.88, 6.3, 28.29], [13.34, 3.23, 28.53], [13.27, 7.48, 28.91], [16.18, 7.44, 29.64], [16.26, 3.21, 29.77], [11.63, 4.57, 30.09], [14.38, 5.57, 30.31], [14.29, 2.6, 31.12], [15.1, 0.7, 0.04], [19.96, 3.79, 0.26], [22.94, 5.94, 0.46], [24.6, 6.3, 28.29], [20.07, 3.23, 28.53], [20.0, 7.48, 28.91], [22.9, 7.44, 29.64], [22.98, 3.21, 29.77], [18.35, 4.57, 30.09], [21.11, 5.57, 30.31], [21.02, 2.6, 31.12], [4.76, 5.14, 0.73], [8.28, 4.45, 1.13], [3.26, 1.54, 1.25], [6.42, 5.66, 3.7], [8.21, 2.71, 3.97], [4.97, 2.06, 4.15], [3.23, 5.67, 4.4], [3.21, 3.25, 6.86], [4.97, 0.33, 7.12], [4.95, 6.19, 7.3], [6.7, 3.26, 7.55], [6.69, 0.84, 10.01], [4.95, 4.45, 10.26], [8.44, 3.82, 10.42], [3.47, 0.86, 10.72], [6.67, 4.99, 13.18], [8.45, 2.14, 13.26], [5.09, 1.42, 13.65], [3.48, 4.96, 13.87], [3.42, 2.45, 16.34], [8.26, 5.43, 16.56], [4.94, 5.99, 16.75], [6.7, 2.44, 17.0], [6.63, 4.8, 19.47], [8.38, 1.18, 19.67], [4.9, 1.87, 19.86], [9.88, 4.77, 20.11], [9.87, 7.17, 22.57], [4.88, 3.57, 22.84], [8.14, 4.23, 23.01], [6.38, 7.16, 23.27], [9.87, 3.04, 25.74], [8.13, 5.94, 25.96], [11.37, 6.62, 26.14], [6.38, 3.02, 26.39], [11.49, 5.14, 0.73], [15.01, 4.45, 1.13], [9.99, 1.54, 1.24], [13.15, 5.66, 3.71], [14.94, 2.71, 3.98], [11.7, 2.06, 4.14], [9.95, 5.67, 4.4], [9.94, 3.25, 6.86], [11.7, 0.32, 7.11], [11.68, 6.19, 7.3], [13.44, 3.26, 7.55], [13.43, 0.84, 10.02], [11.68, 4.45, 10.26], [15.16, 3.78, 10.44], [10.22, 0.85, 10.69], [13.4, 4.99, 13.16], [15.08, 2.07, 13.39], [11.89, 1.39, 13.65], [10.24, 4.98, 13.89], [10.13, 2.49, 16.36], [15.02, 5.58, 16.6], [11.69, 6.0, 16.74], [13.42, 2.42, 16.98], [13.38, 4.77, 19.44], [15.1, 1.2, 19.7], [11.62, 1.87, 19.88], [16.62, 4.77, 20.09], [16.6, 7.17, 22.56], [11.61, 3.58, 22.84], [14.87, 4.23, 23.0], [13.11, 7.16, 23.26], [16.6, 3.04, 25.73], [14.86, 5.94, 25.95], [18.09, 6.62, 26.14], [13.11, 3.02, 26.39], [18.22, 5.14, 0.73], [21.74, 4.45, 1.13], [16.72, 1.54, 1.25], [19.88, 5.66, 3.7], [21.67, 2.71, 3.98], [18.43, 2.06, 4.15], [16.68, 5.67, 4.4], [16.67, 3.25, 6.86], [18.42, 0.33, 7.12], [18.4, 6.19, 7.3], [20.16, 3.27, 7.55], [20.16, 0.86, 10.02], [18.4, 4.45, 10.26], [21.89, 3.79, 10.45], [16.93, 0.86, 10.72], [20.11, 4.99, 13.16], [21.82, 2.12, 13.4], [18.64, 1.36, 13.63], [16.92, 4.8, 13.87], [16.88, 2.4, 16.34], [21.72, 5.54, 16.57], [18.41, 6.03, 16.66], [20.15, 2.38, 16.98], [20.1, 4.77, 19.41], [21.84, 1.19, 19.69], [18.35, 1.87, 19.88], [23.32, 4.77, 20.11], [23.32, 7.17, 22.57], [18.34, 3.57, 22.83], [21.59, 4.23, 22.99], [19.83, 7.16, 23.26], [23.33, 3.04, 25.73], [21.58, 5.94, 25.95], [24.82, 6.62, 26.14], [19.84, 3.02, 26.39], [3.47, 3.58, 1.23], [6.69, 5.9, 1.58], [8.0, 2.43, 1.83], [5.22, 1.62, 2.14], [4.49, 5.58, 2.79], [8.44, 4.75, 3.17], [3.02, 1.32, 3.42], [6.26, 3.62, 3.83], [6.92, 1.18, 4.32], [3.46, 3.48, 4.72], [7.96, 6.57, 4.91], [5.15, 5.77, 5.3], [8.0, 3.16, 5.97], [5.2, 2.34, 6.34], [9.7, 5.45, 6.55], [3.02, 1.22, 6.99], [6.9, 5.3, 7.43], [6.94, 1.07, 7.86], [4.72, 4.18, 8.07], [8.64, 3.36, 8.44], [4.77, 0.75, 9.13], [5.18, 6.47, 9.49], [6.46, 3.04, 9.69], [9.74, 5.34, 10.09], [3.66, 2.89, 10.59], [6.91, 5.19, 11.01], [8.22, 1.77, 11.22], [5.45, 0.94, 11.65], [4.73, 4.87, 12.27], [8.68, 4.1, 12.57], [3.22, 0.64, 12.85], [6.5, 2.93, 13.25], [7.18, 0.51, 13.86], [3.54, 2.78, 14.09], [8.29, 5.82, 14.38], [5.38, 5.22, 14.75], [5.36, 2.17, 15.54], [7.89, 1.05, 15.04], [10.24, 4.64, 16.08], [6.75, 6.88, 16.21], [9.73, 6.87, 16.95], [6.36, 4.6, 17.34], [8.59, 1.53, 17.54], [4.63, 2.58, 17.95], [8.59, 4.87, 18.52], [4.65, 5.7, 18.89], [6.87, 2.61, 19.17], [6.84, 6.84, 19.51], [2.93, 2.73, 20.1], [9.64, 6.95, 20.41], [5.12, 3.89, 20.66], [7.94, 4.71, 21.02], [11.82, 7.22, 21.67], [4.67, 1.55, 22.04], [10.11, 4.98, 22.27], [6.84, 2.68, 22.66], [6.18, 5.12, 23.19], [9.64, 2.82, 23.57], [8.36, 6.24, 23.78], [11.16, 7.1, 24.16], [5.08, 3.1, 24.82], [7.89, 3.92, 25.19], [6.61, 7.38, 25.42], [10.09, 5.07, 25.75], [9.4, 7.5, 26.33], [6.15, 5.21, 26.66], [8.35, 2.12, 26.97], [4.41, 2.97, 27.34], [8.37, 5.27, 27.89], [10.2, 3.58, 1.23], [13.42, 5.9, 1.58], [14.73, 2.43, 1.83], [11.95, 1.62, 2.14], [11.22, 5.58, 2.79], [15.16, 4.75, 3.18], [9.75, 1.32, 3.42], [12.99, 3.62, 3.83], [13.65, 1.18, 4.32], [10.18, 3.48, 4.71], [14.69, 6.57, 4.92], [11.88, 5.78, 5.3], [14.73, 3.16, 5.97], [11.93, 2.34, 6.34], [16.43, 5.45, 6.55], [9.75, 1.22, 6.98], [13.62, 5.3, 7.44], [13.67, 1.07, 7.86], [11.45, 4.18, 8.07], [15.37, 3.35, 8.44], [11.5, 0.74, 9.1], [11.92, 6.48, 9.5], [13.19, 3.04, 9.7], [16.45, 5.34, 10.1], [10.38, 2.9, 10.59], [13.64, 5.2, 11.0], [14.93, 1.76, 11.24], [12.14, 0.93, 11.6], [11.45, 4.91, 12.26], [15.37, 4.06, 12.6], [9.96, 0.64, 12.84], [13.16, 2.94, 13.15], [13.84, 0.53, 13.85], [10.19, 2.79, 14.16], [15.05, 5.82, 14.38], [12.16, 5.24, 14.72], [12.08, 2.21, 15.53], [14.85, 2.79, 15.46], [16.82, 4.6, 16.07], [13.5, 6.92, 16.17], [16.36, 6.89, 17.16], [13.2, 4.58, 17.25], [15.33, 1.53, 17.59], [11.38, 2.58, 17.94], [15.33, 4.77, 18.49], [11.42, 5.67, 18.85], [13.58, 2.6, 19.16], [13.59, 6.83, 19.46], [9.65, 2.73, 20.07], [16.37, 6.95, 20.4], [11.85, 3.89, 20.66], [14.66, 4.72, 21.01], [18.55, 7.23, 21.66], [11.39, 1.56, 22.05], [16.84, 4.98, 22.26], [13.57, 2.69, 22.65], [12.91, 5.12, 23.19], [16.37, 2.82, 23.57], [15.09, 6.25, 23.78], [17.88, 7.1, 24.15], [11.81, 3.09, 24.82], [14.62, 3.92, 25.18], [13.34, 7.38, 25.42], [16.82, 5.07, 25.75], [16.12, 7.5, 26.33], [12.88, 5.21, 26.66], [15.08, 2.13, 26.97], [11.14, 2.97, 27.34], [15.1, 5.27, 27.89], [16.93, 3.58, 1.23], [20.15, 5.9, 1.58], [21.46, 2.43, 1.83], [18.68, 1.62, 2.14], [17.94, 5.58, 2.79], [21.89, 4.75, 3.17], [16.48, 1.32, 3.42], [19.72, 3.62, 3.83], [20.38, 1.18, 4.32], [16.91, 3.48, 4.72], [21.42, 6.57, 4.91], [18.6, 5.78, 5.3], [21.46, 3.16, 5.97], [18.66, 2.34, 6.34], [23.16, 5.45, 6.55], [16.48, 1.22, 6.98], [20.35, 5.3, 7.43], [20.4, 1.07, 7.87], [18.17, 4.18, 8.07], [22.1, 3.36, 8.45], [18.22, 0.75, 9.12], [18.63, 6.47, 9.49], [19.92, 3.04, 9.7], [23.19, 5.34, 10.12], [17.11, 2.89, 10.59], [20.35, 5.19, 11.0], [21.66, 1.78, 11.24], [18.87, 0.93, 11.6], [18.14, 4.92, 12.26], [22.11, 4.1, 12.6], [16.67, 0.61, 12.85], [19.9, 2.95, 13.14], [20.61, 0.55, 13.85], [16.98, 2.74, 14.08], [21.7, 5.79, 14.41], [18.83, 5.15, 14.72], [18.8, 2.18, 15.53], [21.58, 2.84, 15.48], [23.57, 4.59, 16.07], [20.26, 6.92, 16.26], [23.15, 6.89, 17.0], [19.9, 4.57, 17.23], [22.08, 1.55, 17.59], [18.1, 2.53, 17.94], [22.06, 4.82, 18.49], [18.15, 5.66, 18.84], [20.32, 2.6, 19.16], [20.31, 6.83, 19.47], [16.39, 2.73, 20.11], [23.08, 6.96, 20.42], [18.59, 3.89, 20.64], [21.38, 4.71, 21.0], [25.27, 7.22, 21.68], [18.12, 1.56, 22.05], [23.56, 4.98, 22.26], [20.3, 2.68, 22.65], [19.64, 5.12, 23.18], [23.1, 2.82, 23.56], [21.81, 6.25, 23.78], [24.61, 7.11, 24.16], [18.54, 3.1, 24.82], [21.35, 3.92, 25.18], [20.06, 7.38, 25.42], [23.54, 5.07, 25.75], [22.85, 7.5, 26.33], [19.61, 5.21, 26.66], [21.81, 2.13, 26.97], [17.87, 2.97, 27.34], [21.83, 5.27, 27.89], [8.14, 3.43, 15.9]], "top_of_the_easiest_route_A": [[6.44, 1.58, 0.52], [6.33, 5.41, 28.83], [8.05, 1.82, 29.11], [4.75, 2.41, 29.32], [9.6, 5.37, 29.49], [13.17, 1.58, 0.52], [13.06, 5.41, 28.83], [14.78, 1.82, 29.11], [11.48, 2.41, 29.32], [16.33, 5.37, 29.49], [19.9, 1.58, 0.52], [19.79, 5.41, 28.83], [21.51, 1.82, 29.11], [18.21, 2.41, 29.32], [23.06, 5.37, 29.49], [1.64, 0.7, 0.04], [6.51, 3.79, 0.26], [9.49, 5.94, 0.46], [11.15, 6.3, 28.29], [6.61, 3.23, 28.53], [6.54, 7.48, 28.91], [9.45, 7.44, 29.64], [9.53, 3.21, 29.77], [4.9, 4.57, 30.09], [7.65, 5.57, 30.31], [7.56, 2.6, 31.12], [8.37, 0.7, 0.04], [13.23, 3.79, 0.26], [16.22, 5.94, 0.46], [17.88, 6.3, 28.29], [13.34, 3.23, 28.53], [13.27, 7.48, 28.91], [16.18, 7.44, 29.64], [16.26, 3.21, 29.77], [11.63, 4.57, 30.09], [14.38, 5.57, 30.31], [14.29, 2.6, 31.12], [15.1, 0.7, 0.04], [19.96, 3.79, 0.26], [22.94, 5.94, 0.46], [24.6, 6.3, 28.29], [20.07, 3.23, 28.53], [20.0, 7.48, 28.91], [22.9, 7.44, 29.64], [22.98, 3.21, 29.77], [18.35, 4.57, 30.09], [21.11, 5.57, 30.31], [21.02, 2.6, 31.12], [4.77, 5.14, 0.73], [8.28, 4.45, 1.13], [3.26, 1.54, 1.24], [6.42, 5.67, 3.7], [8.21, 2.72, 3.97], [4.97, 2.08, 4.14], [3.23, 5.68, 4.39], [3.21, 3.28, 6.85], [4.97, 0.35, 7.09], [4.94, 6.22, 7.28], [6.7, 3.29, 7.54], [6.69, 0.88, 9.98], [4.94, 4.49, 10.25], [8.44, 3.85, 10.42], [3.47, 0.91, 10.68], [6.66, 5.03, 13.15], [8.37, 2.12, 13.25], [5.2, 1.4, 13.63], [3.5, 4.75, 13.9], [3.44, 2.34, 16.35], [8.23, 5.38, 16.53], [4.95, 5.97, 16.74], [6.68, 2.36, 17.03], [6.64, 4.77, 19.45], [8.39, 1.16, 19.69], [4.89, 1.85, 19.9], [9.87, 4.76, 20.11], [9.86, 7.16, 22.59], [4.88, 3.57, 22.84], [8.13, 4.22, 23.01], [6.37, 7.16, 23.27], [9.87, 3.03, 25.74], [8.13, 5.94, 25.96], [11.36, 6.62, 26.15], [6.38, 3.02, 26.4], [11.5, 5.14, 0.73], [15.01, 4.45, 1.13], [9.99, 1.54, 1.24], [13.15, 5.67, 3.7], [14.94, 2.72, 3.96], [11.7, 2.08, 4.14], [9.96, 5.69, 4.39], [9.94, 3.28, 6.85], [11.7, 0.35, 7.1], [11.67, 6.22, 7.28], [13.43, 3.29, 7.53], [13.42, 0.88, 9.99], [11.68, 4.48, 10.25], [15.16, 3.86, 10.39], [10.23, 0.87, 10.7], [13.4, 5.1, 13.14], [15.14, 2.19, 13.24], [11.84, 1.69, 13.59], [10.2, 5.02, 13.86], [10.13, 2.48, 16.37], [15.01, 5.37, 16.55], [11.69, 6.02, 16.74], [13.41, 2.45, 17.02], [13.36, 4.78, 19.47], [15.11, 1.18, 19.69], [11.62, 1.85, 19.89], [16.61, 4.75, 20.11], [16.6, 7.16, 22.58], [11.61, 3.57, 22.84], [14.86, 4.22, 23.01], [13.1, 7.16, 23.28], [16.6, 3.03, 25.74], [14.86, 5.94, 25.96], [18.09, 6.62, 26.15], [13.1, 3.02, 26.4], [18.22, 5.14, 0.73], [21.74, 4.45, 1.13], [16.71, 1.54, 1.24], [19.88, 5.67, 3.7], [21.67, 2.72, 3.97], [18.43, 2.08, 4.14], [16.68, 5.69, 4.39], [16.67, 3.28, 6.84], [18.42, 0.35, 7.09], [18.4, 6.22, 7.29], [20.16, 3.29, 7.53], [20.15, 0.89, 9.99], [18.4, 4.49, 10.24], [21.88, 3.82, 10.42], [16.94, 0.9, 10.66], [20.1, 4.97, 13.16], [21.8, 2.09, 13.37], [18.6, 1.39, 13.61], [16.95, 4.99, 13.88], [16.88, 2.43, 16.35], [21.76, 5.57, 16.6], [18.44, 5.97, 16.71], [20.15, 2.31, 16.98], [20.1, 4.74, 19.43], [21.83, 1.18, 19.73], [18.35, 1.85, 19.88], [23.33, 4.76, 20.12], [23.32, 7.16, 22.57], [18.34, 3.57, 22.84], [21.59, 4.22, 23.0], [19.83, 7.15, 23.27], [23.33, 3.03, 25.74], [21.58, 5.94, 25.96], [24.82, 6.62, 26.15], [19.83, 3.02, 26.4], [3.48, 3.58, 1.23], [6.69, 5.9, 1.57], [8.0, 2.43, 1.82], [5.22, 1.62, 2.14], [4.49, 5.6, 2.78], [8.44, 4.76, 3.17], [3.02, 1.33, 3.41], [6.26, 3.64, 3.81], [6.92, 1.19, 4.32], [3.46, 3.5, 4.7], [7.96, 6.58, 4.9], [5.15, 5.78, 5.29], [8.0, 3.19, 5.96], [5.2, 2.36, 6.33], [9.7, 5.47, 6.54], [3.02, 1.24, 6.94], [6.89, 5.33, 7.42], [6.94, 1.1, 7.84], [4.72, 4.2, 8.06], [8.64, 3.38, 8.43], [4.76, 0.79, 9.09], [5.17, 6.51, 9.47], [6.47, 3.07, 9.69], [9.73, 5.38, 10.08], [3.67, 2.93, 10.55], [6.89, 5.23, 10.98], [8.22, 1.79, 11.23], [5.42, 0.97, 11.59], [4.69, 4.94, 12.26], [8.64, 4.14, 12.56], [3.22, 0.67, 12.81], [6.46, 2.99, 13.17], [7.17, 0.62, 13.86], [3.52, 2.74, 14.1], [8.25, 5.83, 14.38], [5.36, 5.2, 14.74], [5.36, 2.19, 15.53], [8.1, 3.24, 15.77], [10.2, 4.62, 16.05], [3.74, 7.3, 14.12], [9.68, 6.83, 16.98], [6.38, 4.55, 17.32], [8.61, 1.48, 17.55], [4.67, 2.45, 17.97], [8.59, 4.8, 18.5], [4.66, 5.67, 18.88], [6.88, 2.58, 19.18], [6.84, 6.82, 19.5], [2.94, 2.73, 20.13], [9.63, 6.94, 20.44], [5.13, 3.88, 20.66], [7.93, 4.7, 21.02], [11.81, 7.21, 21.72], [4.67, 1.55, 22.08], [10.1, 4.97, 22.28], [6.84, 2.67, 22.66], [6.18, 5.11, 23.18], [9.64, 2.81, 23.58], [8.35, 6.24, 23.79], [11.15, 7.1, 24.18], [5.08, 3.09, 24.83], [7.89, 3.91, 25.19], [6.61, 7.38, 25.42], [10.09, 5.07, 25.76], [9.39, 7.5, 26.34], [6.15, 5.2, 26.67], [8.35, 2.12, 26.97], [4.42, 2.97, 27.35], [8.37, 5.27, 27.89], [10.2, 3.58, 1.23], [13.42, 5.9, 1.57], [14.73, 2.43, 1.82], [11.95, 1.61, 2.14], [11.22, 5.6, 2.78], [15.16, 4.76, 3.17], [9.75, 1.33, 3.41], [12.99, 3.63, 3.8], [13.65, 1.19, 4.32], [10.18, 3.49, 4.7], [14.69, 6.58, 4.9], [11.88, 5.78, 5.29], [14.73, 3.19, 5.95], [11.92, 2.36, 6.32], [16.43, 5.47, 6.54], [9.75, 1.24, 6.96], [13.62, 5.32, 7.42], [13.67, 1.1, 7.84], [11.44, 4.2, 8.05], [15.37, 3.38, 8.42], [11.5, 0.78, 9.1], [11.91, 6.49, 9.46], [13.19, 3.08, 9.68], [16.45, 5.38, 10.06], [10.38, 2.92, 10.58], [13.63, 5.25, 10.98], [14.94, 1.82, 11.22], [12.19, 1.02, 11.61], [11.44, 4.88, 12.25], [15.4, 4.15, 12.54], [10.01, 0.65, 12.85], [13.22, 3.07, 13.12], [12.58, -0.12, 14.38], [10.15, 2.8, 14.12], [15.03, 5.86, 14.36], [12.11, 5.34, 14.7], [12.07, 2.34, 15.52], [14.84, 3.29, 15.75], [16.95, 4.56, 16.1], [13.56, 6.83, 16.28], [16.47, 6.82, 16.9], [13.1, 4.58, 17.33], [15.34, 1.53, 17.55], [11.36, 2.54, 17.96], [15.32, 4.83, 18.51], [11.39, 5.68, 18.89], [13.59, 2.6, 19.18], [13.57, 6.82, 19.57], [9.66, 2.71, 20.1], [16.37, 6.93, 20.42], [11.85, 3.88, 20.66], [14.67, 4.68, 21.02], [18.55, 7.21, 21.68], [11.39, 1.55, 22.06], [16.84, 4.97, 22.27], [13.56, 2.68, 22.67], [12.91, 5.11, 23.19], [16.37, 2.82, 23.58], [15.09, 6.23, 23.79], [17.88, 7.1, 24.16], [11.81, 3.09, 24.83], [14.62, 3.91, 25.19], [13.34, 7.38, 25.43], [16.82, 5.07, 25.75], [16.12, 7.5, 26.33], [12.88, 5.2, 26.67], [15.08, 2.12, 26.97], [11.14, 2.97, 27.35], [15.1, 5.27, 27.89], [16.93, 3.58, 1.23], [20.15, 5.9, 1.57], [21.46, 2.43, 1.82], [18.68, 1.61, 2.14], [17.94, 5.6, 2.78], [21.89, 4.76, 3.17], [16.48, 1.33, 3.41], [19.72, 3.64, 3.81], [20.38, 1.19, 4.32], [16.91, 3.5, 4.7], [21.42, 6.58, 4.91], [18.61, 5.78, 5.29], [21.46, 3.2, 5.95], [18.66, 2.36, 6.32], [23.16, 5.47, 6.54], [16.47, 1.24, 6.94], [20.35, 5.33, 7.43], [20.4, 1.1, 7.84], [18.17, 4.21, 8.05], [22.1, 3.37, 8.42], [18.21, 0.78, 9.07], [18.64, 6.51, 9.48], [19.91, 3.08, 9.67], [23.18, 5.38, 10.07], [17.1, 2.94, 10.55], [20.36, 5.23, 10.98], [21.66, 1.79, 11.18], [18.84, 0.99, 11.55], [18.15, 4.92, 12.25], [22.14, 4.09, 12.51], [16.66, 0.66, 12.82], [19.88, 2.96, 13.12], [20.52, 0.52, 13.63], [16.9, 2.79, 14.12], [21.43, 4.78, 14.75], [18.8, 5.3, 14.7], [18.8, 2.18, 15.5], [21.62, 2.24, 15.45], [23.59, 4.5, 16.18], [20.26, 6.94, 16.12], [23.2, 6.92, 17.0], [19.93, 4.53, 17.24], [22.09, 1.52, 17.68], [18.12, 2.5, 17.93], [22.06, 4.82, 18.52], [18.15, 5.64, 18.85], [20.31, 2.58, 19.17], [20.32, 6.81, 19.47], [16.39, 2.72, 20.07], [23.09, 6.95, 20.42], [18.58, 3.87, 20.66], [21.38, 4.7, 21.02], [25.27, 7.23, 21.68], [18.11, 1.55, 22.06], [23.56, 4.97, 22.27], [20.29, 2.68, 22.66], [19.64, 5.11, 23.19], [23.1, 2.82, 23.58], [21.81, 6.24, 23.78], [24.61, 7.1, 24.16], [18.54, 3.09, 24.83], [21.35, 3.92, 25.19], [20.07, 7.38, 25.42], [23.54, 5.07, 25.75], [22.85, 7.5, 26.33], [19.61, 5.2, 26.67], [21.8, 2.12, 26.97], [17.87, 2.97, 27.35], [21.83, 5.27, 27.89], [6.76, 6.86, 16.23]]}, "run_times": ["search for forms and paths on the learned potential PET-MAD, 2 runs (361 atoms): 46 to 21,180 s each on 16 vCPUs (AMD EPYC, AMD EPYC 9755).", "r²SCAN relaxations of forms, paths and saddles in the DFT code, 40 runs (361 atoms): 1,162 to 14,641 s each on 32 vCPUs (AMD EPYC, AMD EPYC 9755, Intel Xeon, Intel Xeon 6975P-C).", "search for forms and paths on the learned potential PET-MAD, 21 runs (241 to 361 atoms): 4 to 9,004 s each on 8 vCPUs (AMD EPYC, AMD EPYC 9755, Intel Xeon).", "r²SCAN single point, with a search for lower electronic states, in the DFT code, 17 runs (240 to 361 atoms): 25 to 108 s each on one H100.", "HSE06 stresses of the perfect crystal, for its lattice, in the DFT code (12 atoms): 42 s on 16 vCPUs (AMD EPYC).", "HSE06 single point, with a search for lower electronic states, in the DFT code, 5 runs (241 to 361 atoms): 81 to 216 s each on one H100.", "r²SCAN electronic permittivity of the perfect crystal (12 atoms): 29 s on 16 vCPUs (AMD EPYC).", "DD-PBE0 stresses of the perfect crystal, for its lattice, in the DFT code (12 atoms): 34 s on 16 vCPUs (AMD EPYC).", "DD-PBE0 single point, with a search for lower electronic states, in the DFT code, 5 runs (241 to 361 atoms): 100 to 267 s each on one H100.", "PBEsol stresses of the perfect crystal, for its lattice, in the DFT code (12 atoms): 10 s on 16 vCPUs (AMD EPYC).", "PBEsol single point, with a search for lower electronic states, in the DFT code, 6 runs (241 to 361 atoms): 16 to 40 s each on one H100.", "r²SCAN single point, with a search for lower electronic states, in the DFT code (360 atoms): 55 s on one H200.", "HSE06 single point, with a search for lower electronic states, in the DFT code, 2 runs (240 to 360 atoms): 86 to 177 s each on one H200.", "DD-PBE0 single point, with a search for lower electronic states, in the DFT code, 2 runs (240 to 360 atoms): 99 to 208 s each on one H200.", "r²SCAN band edges of the perfect crystal (12 atoms): 5 s on 16 vCPUs (AMD EPYC).", "HSE06 band edges of the perfect crystal (12 atoms): 14 s on 16 vCPUs (AMD EPYC).", "DD-PBE0 band edges of the perfect crystal (12 atoms): 16 s on 16 vCPUs (AMD EPYC).", "PBEsol band edges of the perfect crystal (12 atoms): 4 s on 16 vCPUs (AMD EPYC).", "r²SCAN relaxations of forms, paths and saddles in the DFT code, 19 runs (241 atoms): 250 to 14,543 s each on 16 vCPUs (AMD EPYC, AMD EPYC 9755, Intel Xeon, Intel Xeon 6975P-C, Intel Xeon Platinum 8488C).", "PBEsol single point, with a search for lower electronic states, in the DFT code (240 atoms): 21 s on one H200."]}